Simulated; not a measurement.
{"property": "formation energy and charge levels of a defect in a 2D semiconductor or insulator", "host": "monolayer MoSe₂ (2H)", "formula": "MoSe2", "defect": "Cr on a site of Mo beside a vacancy on a site of Se", "symbol": "Cr_Mo–v_Se", "series": ["Atoms on a site of Mo, beside a vacancy on a site of Se, in monolayer MoSe₂, with what is put in changing", "Monolayers with Cr on the site of a cation beside a vacancy on the site of an anion, with the host changing"], "method": "Plane-wave PAW DFT in our DFT code, on a free-standing monolayer that repeats only in its plane, with no symmetry and no vibrations. r²SCAN+rVV10 made 82 rough relaxations in a cell of 48 sites at one k-point, from different sites, remade bonds, random moves and net spins, and from the lowest neutral shapes among 120 relaxations in the learned potential PET-MAD and in another. r²SCAN+rVV10 relaxed the lowest few at each charge in the main cell of 108 sites at Γ, and HSE06, which has no dispersion here, relaxed the lowest few of those, and each charge's shape at the next. r²SCAN+rVV10 also tried HSE06's lowest. rev-vdW-DF2 relaxed only r²SCAN+rVV10's lowest, or failing that HSE06's. Each of these three functionals has its own lattice, which is held. Forces were brought under 0.025 eV/Å. The charges from −2 to +2 were tried. The screened hybrid is a single point on HSE06's structure. It is r²SCAN with a share of exact exchange that follows the sheet's calculated screening, from 6% at short range to 100% at long range. Spin–orbit coupling is only in the values that name it, which are single points with any moment along the normal. Each listed charge's lowest state in the main cell was tested by our DFT code's search for lower electronic states. A charged cell is corrected to a lone defect by our own form of the dielectric-slab correction (after Komsa and others, Phys. Rev. X 4, 031044), with r²SCAN+rVV10's static polarisabilities and the far atoms' potentials.", "lab_check_and_known_error": "This kind missed its lab check for levels, sites and ionisation energies, and passed it for the type of doping. The levels were measured by tunnelling in Mo and W dichalcogenides on substrates, while these sheets are free, and are themselves uncertain by 0.1 to 0.35 eV. With spin–orbit shifts added, HSE06's one-electron levels missed 21 measured depths by 0.30 eV on average (14% of the gap, against a mark of 10%), mostly by being shallower, and ordered 87% of clearly different pairs rightly. Its charge transition levels missed 12 by 0.29 eV (15%), the screened hybrid's by 0.27 (14%), and both ordered only 55% rightly. HSE06 had the measured type of doping in 24 of 26 cases, and the site, shape or spin in 10 of 14, some of them measured on thicker crystals, and two hosts' ionisation energies missed by 3% on average. Before doubtful measurements were set aside those were 25 of 29, 10 of 15 and, for three hosts, 6%. No formation energy was checked against a measurement. In r²SCAN+rVV10, and mostly in Mo and W dichalcogenides, a cell about twice as large moved formation energies and levels by 0.02 eV on average (under 1% of the mean energy or gap), though a shallow carrier's can move by 0.2. In that functional VASP repeated 49 formation energies to 0.02 eV on average (0.7% of their mean size), and 99 levels to under 0.01 eV (0.3% of the gap). In 59 cases from across this kind, a search with three times the starts found an HSE06 state that was over 0.1 eV lower (4% of a typical gap) at 10 of 195 charges, by up to 0.85 eV, though at none in a Mo or W dichalcogenide.", "definitions": "A defect counts as named while its guests stay near their sites and no other atom leaves its own by most of a bond. Other defects of the same atoms, such as swaps, weren't searched in full. Charge transition levels are thermodynamic, between the lowest shapes and spins found at each charge, and include the weakly screened energy of charging a sheet in vacuum. Of the band gaps, only the screened hybrid's and G₀W₀'s have that energy too, so a level just beyond another method's edge (a negative depth) can be inside a free sheet's gap. The screened hybrid's depths can be a few tenths of an eV too large, as its gap is mostly wider than G₀W₀'s and lacks spin–orbit coupling. A substrate or a dielectric would narrow the gap, and make donors and acceptors shallower. A carrier spreads over the cell if its mean weight on the outer half of the atoms is over 60% of that on all. A charge that is only such a carrier isn't counted, and a method that doesn't hold a charge has no value for its levels. A defect that is positive at mid-gap acts as a donor, and one that is negative as an acceptor, while a neutral one may still be a deep trap. There two charges are given where a level lies within 0.1 eV, and a neutral defect's spread carrier counts as given up. The screening length is 2π times the in-plane polarisability. One-electron levels are Kohn–Sham eigenvalues above that method's valence band, aligned by the far atoms with no charge correction. They're among the ten bands on either side of the last filled one, less those that spread over the cell. Without spin or spin–orbit coupling each holds two electrons. HSE06's solid reservoirs have r²SCAN+rVV10's cells, which are scaled to its own minimum unless they hold layers, chains or molecules. In a limit that is rich in one of the host's elements, the monolayer sets the other's, and no further compound is considered. A method in which the monolayer is unstable against its elements has no such limits. Heights count from the bent sheet, and nearest atoms are in Å from the defect's middle, with z along the normal. Moments are Hirshfeld's. A small v is a vacancy.", "notes": ["The functionals differ over magnetic metals, and HSE06 suits them least, so formation energies from metallic Cr are less sure, though the levels don't rest on that. In HSE06, r²SCAN+rVV10 and rev-vdW-DF2 that metal has 3.2, 2.4 and 0.7 μB, and a cohesion of 2.8, 3.7 and 4.3 eV an atom.", "Cr_Mo–v_Se(+1) is counted, in r²SCAN+rVV10 and the runs that start from it, with a net spin of 1 μB.", "Cr_Mo–v_Se(+1) has another spin within 0.05 eV in HSE06, so its spin is undecided.", "Cr_Mo–v_Se(+1) has opposed moments in HSE06, which favours them, so it may be a broken-symmetry stand-in for the true spin state. Its largest moment is 2.9 μB there, and 2.5 in r²SCAN+rVV10.", "Cr_Mo–v_Se(+1) ended with other moments in rev-vdW-DF2 than it started with.", "Cr_Mo–v_Se(0) has opposed moments in HSE06, which favours them, so it may be a broken-symmetry stand-in for the true spin state. Its largest moment is 2.9 μB there, and 2.5 in r²SCAN+rVV10.", "Cr_Mo–v_Se(-1) has opposed moments in HSE06, which favours them, so it may be a broken-symmetry stand-in for the true spin state. Its largest moment is 2.8 μB there, and 2.2 in r²SCAN+rVV10.", "Cr_Mo–v_Se(-1) ended with other moments in rev-vdW-DF2 than it started with.", "Cr_Mo–v_Se(-2) has opposed moments in HSE06, which favours them, so it may be a broken-symmetry stand-in for the true spin state. Its largest moment is 2.8 μB there, and 2.4 in r²SCAN+rVV10.", "Cr_Mo–v_Se(-2) ended with other moments in rev-vdW-DF2 than it started with.", "In HSE06 the level to the charge +2 lies well inside the valence band, and isn't listed.", "In HSE06 the charge +1 is stable over less than 0.15 eV, which is within the method's error."], "host_values": {"lattice_constants_Å": {"HSE06": [3.281], "r²SCAN+rVV10": [3.304], "rev-vdW-DF2": [3.304]}, "bonds_in_HSE06_Å": {"Mo–Se": [2.51]}, "band_gap_eV": {"HSE06": 1.98, "screened hybrid": 2.44, "r²SCAN+rVV10": 1.57, "rev-vdW-DF2": 1.49, "r²SCAN+rVV10 with spin–orbit coupling": 1.46, "G₀W₀ from r²SCAN, on HSE06's structure": 2.18}, "valence_band_from_the_vacuum_eV": {"HSE06": -5.72, "screened hybrid": -5.99, "r²SCAN+rVV10": -5.58, "rev-vdW-DF2": -5.53, "r²SCAN+rVV10 with spin–orbit coupling": -5.48}, "static_screening_length_in_r²SCAN+rVV10_Å": 49.5, "carriers_trapped_by_the_perfect_sheet": {"about": "In the same cells and methods, the sheet with no defect was searched for a pair of holes or of electrons that traps itself, from joined atoms and broken bonds, and in HSE06 for a single carrier, from a few distortions. A positive depth means that they are lower trapped than in the band, and a negative one that the state is metastable. No barrier to trapping was calculated, and none of this was checked against a measurement.", "states": [{"carriers": "an electron", "structure_in_HSE06": "No bond is made or broken. The largest moment is 0.53 μB, on Mo.", "transition": "(0/-1)", "below_the_conduction_band_eV": {"HSE06": -0.29, "screened hybrid": -0.07}}]}, "formation_energy_eV_per_formula_unit": {"HSE06": -2.31, "r²SCAN+rVV10": -2.05, "rev-vdW-DF2": -1.85}}, "formation_energy_when_neutral_eV": {"from bcc Cr, bcc Mo and solid Se (P3_121)": {"HSE06": 3.83, "r²SCAN+rVV10": 3.56, "rev-vdW-DF2": 3.59}, "on the two limits": "They are lower bounds, since a guest's own compounds with the host's elements may form first, which can raise them by several eV.", "Mo-rich, with Cr from bcc Cr": {"HSE06": 2.68, "r²SCAN+rVV10": 2.54, "rev-vdW-DF2": 2.67}, "Se-rich, with Cr from bcc Cr": {"HSE06": 1.52, "r²SCAN+rVV10": 1.52, "rev-vdW-DF2": 1.74}}, "energy_to_part_it_into_its_two_neutral_defects_eV": {"HSE06": 0.54, "r²SCAN+rVV10": 0.31, "rev-vdW-DF2": -0.21}, "charge_with_the_Fermi_level_at_mid_gap": {"HSE06": "0 or -1", "screened hybrid": "0 or -1", "r²SCAN+rVV10": "0", "rev-vdW-DF2": "0 or -1"}, "charges_stable_within_the_gap": {"HSE06": [1, 0, -1], "screened hybrid": [1, 0, -1]}, "charge_transition_levels": [{"transition": "(+1/0)", "caution": "Some of these results are doubtful; see the notes after them.", "from_the_vacuum_eV": {"HSE06": -5.61, "screened hybrid": -5.66, "r²SCAN+rVV10": -5.66, "rev-vdW-DF2": -5.63, "r²SCAN+rVV10 with spin–orbit coupling": -5.65}, "above_the_valence_band_eV": {"HSE06": 0.11, "screened hybrid": 0.32, "r²SCAN+rVV10": -0.08, "rev-vdW-DF2": -0.1, "r²SCAN+rVV10 with spin–orbit coupling": -0.17}, "below_the_conduction_band_eV": {"HSE06": 1.86, "screened hybrid": 2.11, "r²SCAN+rVV10": 1.65, "rev-vdW-DF2": 1.59, "r²SCAN+rVV10 with spin–orbit coupling": 1.63}, "notes_on_the_results": {"caution": ["At the charge +1, r²SCAN+rVV10 has another shape or spin than HSE06, and rev-vdW-DF2 starts from that."]}}, {"transition": "(0/-1)", "from_the_vacuum_eV": {"HSE06": -4.7, "screened hybrid": -4.69, "r²SCAN+rVV10": -4.69, "rev-vdW-DF2": -4.87, "r²SCAN+rVV10 with spin–orbit coupling": -4.68}, "above_the_valence_band_eV": {"HSE06": 1.03, "screened hybrid": 1.3, "r²SCAN+rVV10": 0.89, "rev-vdW-DF2": 0.66, "r²SCAN+rVV10 with spin–orbit coupling": 0.8}, "below_the_conduction_band_eV": {"HSE06": 0.95, "screened hybrid": 1.14, "r²SCAN+rVV10": 0.68, "rev-vdW-DF2": 0.83, "r²SCAN+rVV10 with spin–orbit coupling": 0.67}}, {"transition": "(-1/-2)", "from_the_vacuum_eV": {"HSE06": -3.49, "screened hybrid": -3.46, "r²SCAN+rVV10": -3.46, "rev-vdW-DF2": -3.33, "r²SCAN+rVV10 with spin–orbit coupling": -3.46}, "above_the_valence_band_eV": {"HSE06": 2.24, "screened hybrid": 2.52, "r²SCAN+rVV10": 2.12, "rev-vdW-DF2": 2.2, "r²SCAN+rVV10 with spin–orbit coupling": 2.02}, "below_the_conduction_band_eV": {"HSE06": -0.26, "screened hybrid": -0.09, "r²SCAN+rVV10": -0.55, "rev-vdW-DF2": -0.71, "r²SCAN+rVV10 with spin–orbit coupling": -0.56}, "notes_on_the_results": {"caution": ["In HSE06 and the screened hybrid the perfect sheet's own level for trapped electrons is deeper than this one or within 0.2 eV of it, so in this step the defect holds them little better, if at all."]}}], "agreement_of_the_methods": "HSE06, r²SCAN+rVV10 and rev-vdW-DF2 agree on the sign of the formation energy from the elements, and span 0.27 eV, or 7% of the largest. HSE06, screened hybrid, r²SCAN+rVV10 and rev-vdW-DF2 agree on its charge at mid-gap, though a level lies close to there. From the vacuum, the 4 functionals' (+1/0) levels span 0.05 eV, or 3% of HSE06's gap. From the vacuum, the 4 functionals' (0/-1) levels span 0.18 eV, or 9% of HSE06's gap. From the vacuum, the 4 functionals' (-1/-2) levels span 0.16 eV, or 8% of HSE06's gap.", "states": [{"charge": 1, "method": "HSE06", "net_spin_μB": 3, "structure": "One Cr lies 0.17 Å along the normal and 0.28 Å sideways from a site of Mo, with 5 Se at 2.41, 2.44 (×2) and 2.48 (×2) Å and 4 Mo at 3.04, 3.09, 3.26 and 3.38 Å. A site of Se is empty, and around it Mo–Mo is 3.32 Å, against 3.28 Å in the perfect sheet. The two sites are 2.52 Å apart.", "largest_moments_μB": ["Cr 2.93", "Mo 0.88", "Mo -0.48", "Mo -0.15", "Mo -0.09", "Mo -0.09", "Se -0.08"], "Bader_charges_e": ["Cr +1.03"], "one_electron_levels_in_the_gap_eV": {"HSE06": ["1.05: up, empty, 58% on Mo, 33% on Se, 9% on Cr", "1.34: up, empty, 63% on Mo, 28% on Se, 9% on Cr", "1.60: up, empty, 63% on Mo, 28% on Se, 9% on Cr", "1.73: up, empty, 54% on Mo, 33% on Se, 13% on Cr", "0.73: down, empty, 64% on Mo, 31% on Se, 5% on Cr", "0.98: down, empty, 60% on Mo, 33% on Se, 6% on Cr", "1.68: down, empty, 73% on Mo, 24% on Se"], "r²SCAN+rVV10 with spin–orbit coupling": ["0.27: empty", "0.31: empty", "0.72: empty", "0.80: empty", "1.03: empty", "1.15: empty", "1.38 (×2): empty"]}, "charge_correction_eV": 0.71, "nearest_atoms": ["Cr 0.02 -1.09 -0.24", "Se -1.63 -1.69 1.51", "Se -0.03 1.02 -1.53", "Se 1.58 -1.69 1.54", "Se 1.70 -1.82 -1.80", "Se -1.74 -1.81 -1.76", "Mo 1.63 2.12 -0.10", "Mo -1.69 2.16 -0.14", "Mo 1.62 -3.66 -0.06", "Mo -1.66 -3.67 -0.06", "Se -3.23 1.10 1.56", "Se 3.20 1.09 1.58", "Se -1.63 3.91 1.64", "Se 1.59 3.90 1.63", "Mo 3.27 -0.81 -0.08", "Mo -3.35 -0.83 -0.08", "Se -0.02 -4.63 -1.69"]}, {"charge": 0, "method": "HSE06", "net_spin_μB": 2, "structure": "One Cr lies 0.16 Å along the normal and 0.24 Å sideways from a site of Mo, with 5 Se at 2.42 (×2) and 2.46 (×3) Å and 4 Mo at 3.09 (×2), 3.29 and 3.31 Å. A site of Se is empty, and around it Mo–Mo is 3.28 Å, against 3.28 Å in the perfect sheet. The two sites are 2.51 Å apart.", "largest_moments_μB": ["Cr 2.86", "Mo 0.28", "Mo -0.25", "Mo -0.24", "Mo -0.16", "Mo -0.14", "Mo -0.12"], "Bader_charges_e": ["Cr +1.04"], "one_electron_levels_in_the_gap_eV": {"HSE06": ["0.02: up, filled, 67% on Mo, 30% on Se", "1.23: up, empty, 61% on Mo, 32% on Se, 7% on Cr", "1.63: up, empty, 64% on Mo, 26% on Se, 10% on Cr", "1.75: up, empty, 65% on Mo, 29% on Se, 6% on Cr", "0.16: down, filled, 66% on Mo, 31% on Se", "1.14: down, empty, 62% on Mo, 32% on Se, 6% on Cr", "1.77: down, empty, 77% on Mo, 21% on Se"], "r²SCAN+rVV10 with spin–orbit coupling": ["0.09: filled", "0.64: empty", "0.78: empty", "1.18: empty", "1.23: empty", "1.26: empty"]}, "nearest_atoms": ["Cr 0.00 -1.07 -0.22", "Se 1.60 -1.70 1.53", "Se -1.60 -1.71 1.53", "Se 0.01 0.99 -1.56", "Se 1.70 -1.82 -1.78", "Se -1.70 -1.83 -1.78", "Mo -1.62 2.08 -0.11", "Mo 1.66 2.08 -0.12", "Mo -1.66 -3.68 -0.06", "Mo 1.66 -3.67 -0.06", "Se -3.20 1.08 1.58", "Se 3.21 1.09 1.58", "Se -1.59 3.87 1.62", "Se 1.61 3.87 1.62", "Mo -3.28 -0.81 -0.08", "Mo 3.29 -0.80 -0.08", "Se 0.01 -4.63 -1.68"]}, {"charge": -1, "method": "HSE06", "net_spin_μB": 1, "structure": "One Cr lies 0.14 Å along the normal and 0.16 Å sideways from a site of Mo, with 5 Se at 2.42, 2.44 and 2.46 (×3) Å and 6 Mo at 3.15, 3.17, 3.25, 3.34, 3.44 and 3.46 Å. A site of Se is empty, and around it Mo–Mo is 3.27 Å, against 3.28 Å in the perfect sheet. The two sites are 2.51 Å apart.", "largest_moments_μB": ["Cr 2.78", "Mo -0.99", "Mo 0.52", "Mo -0.35", "Mo -0.22", "Mo -0.16", "Mo -0.15"], "Bader_charges_e": ["Cr +1.04"], "one_electron_levels_in_the_gap_eV": {"HSE06": ["0.19: up, filled, 65% on Mo, 31% on Se", "1.64: up, empty, 57% on Mo, 33% on Se, 10% on Cr", "1.83: up, empty, 67% on Mo, 23% on Se, 10% on Cr", "0.30: down, filled, 63% on Mo, 32% on Se, 5% on Cr", "0.37: down, filled, 57% on Mo, 35% on Se, 8% on Cr", "1.90: down, empty, 77% on Mo, 20% on Se"], "r²SCAN+rVV10 with spin–orbit coupling": ["0.00: filled", "0.19: filled", "0.31: filled", "0.36: filled", "1.17: empty", "1.39 (×2): empty"]}, "charge_correction_eV": 0.73, "nearest_atoms": ["Cr -0.02 -1.02 -0.21", "Se 1.59 -1.72 1.53", "Se -1.58 -1.76 1.54", "Se -1.67 -1.86 -1.76", "Se 1.68 -1.84 -1.75", "Se 0.03 0.96 -1.67", "Mo 1.65 2.01 -0.14", "Mo -1.62 2.02 -0.13", "Mo -1.64 -3.72 -0.05", "Mo 1.67 -3.71 -0.05", "Se -3.17 1.02 1.58", "Se 3.21 1.04 1.58", "Se 1.61 3.81 1.60", "Se -1.58 3.81 1.60", "Mo -3.26 -0.87 -0.06", "Mo 3.32 -0.85 -0.07"]}, {"charge": -2, "method": "HSE06", "net_spin_μB": 2, "structure": "One Cr lies 0.14 Å along the normal and 0.20 Å sideways from a site of Mo, with 5 Se at 2.43 (×2), 2.46 (×2) and 2.49 Å and 6 Mo at 3.13 (×2), 3.33 (×2) and 3.47 (×2) Å. A site of Se is empty, and around it Mo–Mo is 3.17 Å, against 3.28 Å in the perfect sheet. The two sites are 2.52 Å apart.", "largest_moments_μB": ["Cr 2.83", "Mo -0.40", "Mo -0.40", "Mo 0.30", "Mo 0.30", "Mo -0.15", "Mo -0.15"], "Bader_charges_e": ["Cr +1.06"], "one_electron_levels_in_the_gap_eV": {"HSE06": ["0.31: up, filled, 64% on Mo, 30% on Se, 6% on Cr", "0.80: up, filled, 61% on Mo, 32% on Se, 8% on Cr", "0.30: down, filled, 65% on Mo, 30% on Se, 6% on Cr", "0.52: down, filled, 61% on Mo, 34% on Se, 5% on Cr", "0.76: down, filled, 62% on Mo, 31% on Se, 6% on Cr"], "r²SCAN+rVV10 with spin–orbit coupling": ["0.27: filled", "0.42: filled", "0.46: filled", "0.67: filled", "0.97: filled"]}, "charge_correction_eV": 2.91, "nearest_atoms": ["Cr 0.00 -1.05 -0.22", "Se 1.60 -1.72 1.53", "Se -1.60 -1.72 1.53", "Se 1.70 -1.84 -1.77", "Se -1.70 -1.84 -1.77", "Se 0.00 0.96 -1.70", "Mo -1.59 2.03 -0.14", "Mo 1.59 2.03 -0.14", "Mo 1.67 -3.69 -0.05", "Mo -1.67 -3.69 -0.05", "Se 3.17 1.06 1.56", "Se -3.17 1.06 1.56", "Se -1.58 3.83 1.60", "Se 1.58 3.83 1.60", "Mo 3.32 -0.84 -0.08", "Mo -3.32 -0.84 -0.08", "Se 0.00 -4.64 -1.67"]}], "lowest_neutral_shapes_of_the_search": [{"method": "r²SCAN+rVV10, roughly, in the small cell", "above_the_lowest_eV": 0.0, "net_spin_μB": 2, "structure": "One Cr lies 0.16 Å along the normal and 0.24 Å sideways from a site of Mo, with 5 Se at 2.42 (×3) and 2.45 (×2) Å and 4 Mo at 3.12 (×2) and 3.31 (×2) Å. A site of Se is empty, and around it Mo–Mo is 3.30 Å, against 3.30 Å in the perfect sheet. The two sites are 2.53 Å apart."}, {"method": "r²SCAN+rVV10, roughly, in the small cell", "above_the_lowest_eV": 0.88, "net_spin_μB": 6, "structure": "One Cr lies 0.18 Å along the normal and 0.38 Å sideways from a site of Mo, with 5 Se at 2.40, 2.42, 2.44 and 2.47 (×2) Å and 4 Mo at 2.98, 3.03, 3.31 and 3.46 Å. A site of Se is empty, and around it Mo–Mo is 3.49 Å, against 3.30 Å in the perfect sheet. The two sites are 2.53 Å apart."}], "run_times": ["r²SCAN+rVV10 single point in our DFT code (48 atoms): 16 s on 4 vCPUs (AMD EPYC).", "r²SCAN+rVV10 rough relaxations of the search, up to eight in turn, in our DFT code, 19 runs (47 atoms): 58 to 3,553 s each on 4 vCPUs (AMD EPYC, Intel Xeon).", "relaxations with a learned potential, and not DFT (47 atoms): 7 s on one shared H100.", "relaxations with the learned potential PET-MAD, and not DFT (47 atoms): 62 s on 16 vCPUs (Intel Xeon).", "r²SCAN+rVV10 single point in our DFT code, 7 runs (107 to 108 atoms): 37 to 312 s each on 16 vCPUs (AMD EPYC, Intel Xeon).", "r²SCAN+rVV10 relaxation in our DFT code, 15 runs (107 atoms): 140 to 657 s each on 16 vCPUs (AMD EPYC, Intel Xeon).", "HSE06 single point in our DFT code (108 atoms): 18 s on one H200.", "HSE06 relaxation in our DFT code, 11 runs (107 atoms): 17 to 47 s each on one H200.", "HSE06 relaxation in our DFT code, 5 runs (107 atoms): 588 to 2,556 s each on 16 vCPUs (AMD EPYC, AMD EPYC 9755).", "HSE06 search for a lower electronic state in our DFT code, 5 runs (107 atoms): 1,666 to 3,289 s each on 32 vCPUs (AMD EPYC 9755, Intel Xeon).", "r²SCAN+rVV10 search for a lower electronic state in our DFT code, 5 runs (107 atoms): 248 to 1,147 s each on 16 vCPUs (AMD EPYC, AMD EPYC 9755, Intel Xeon).", "screened hybrid single point in our DFT code (108 atoms): 23 s on one H200.", "screened hybrid single point with a search for a lower electronic state in our DFT code, 4 runs (107 atoms): 2,767 to 6,690 s each on 32 vCPUs (AMD EPYC, AMD EPYC 9755, Intel Xeon).", "rev-vdW-DF2 single point in our DFT code (108 atoms): 30 s on 16 vCPUs (AMD EPYC).", "rev-vdW-DF2 relaxation with a search for a lower electronic state in our DFT code, 5 runs (107 atoms): 154 to 311 s each on 16 vCPUs (AMD EPYC, Intel Xeon).", "r²SCAN+rVV10 spin–orbit single point in our DFT code (108 atoms): 14 s on one H200.", "r²SCAN+rVV10 spin–orbit single point with a search for a lower electronic state in our DFT code, 4 runs (107 atoms): 1,042 to 1,714 s each on 32 vCPUs (AMD EPYC 9755, Intel Xeon).", "screened hybrid single point with a search for a lower electronic state in our DFT code (107 atoms): 121 s on one H100.", "r²SCAN+rVV10 spin–orbit single point with a search for a lower electronic state in our DFT code (107 atoms): 48 s on one H100."]}